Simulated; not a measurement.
{"formula": "LiSrAuS2", "space_group": "P2/c", "property": "effective masses", "method": {"name": "r²SCAN without spin–orbit coupling or phonons, as the bare bands' conductivity masses, averaged over each edge's carriers at 300 K", "program": "The DFT code and BoltzTraP2 26.3.1", "known_error": "In our tests against HSE06 with spin–orbit coupling, r²SCAN's mean masses were 8% off for the electrons of 12 semiconductors and 13% off for the holes of nine, which were mostly too light."}, "notes": ["A carrier's mass is the harmonic mean over directions.", "The distance to the next band is the least at one k-point, among the states within 0.1 eV of the edge.", "Spin–orbit coupling on its heavy atoms can change the masses markedly.", "Coordinates of k are in the reciprocal axes of the conventional cell.", "The remaining notes are on the crystal's structure and ground state.", "The gap in r²SCAN is typically 20 to 30% too narrow, by our tests.", "With spin–orbit coupling a gap in r²SCAN is usually too narrow, so it needn't be nearer the real one than the gap without."], "values": {"electron_mass_mₑ": 0.48, "electron_masses_by_direction_mₑ": {"at 17° from [101]": 0.33, "along b": 0.39, "at 13° from [10−1]": 1.6}, "electron_density_of_states_mass_mₑ": 0.58, "effective_density_of_conduction_states_at_300_K_per_cm3": 1.1e+19, "conduction_bottom_at": "Γ", "distance_to_the_next_conduction_band_eV": 0.55, "hole_mass_mₑ": 0.78, "hole_masses_by_direction_mₑ": {"at 16° from c": 0.58, "at 16° from the normal to the bc plane": 0.85, "along b": 1.1}, "hole_density_of_states_mass_mₑ": 0.77, "effective_density_of_valence_states_at_300_K_per_cm3": 1.7e+19, "valence_top_at": "zone-boundary point k = (0.5, 0, 0)", "distance_to_the_next_valence_band_eV": 0.23}, "structure": {"cell": {"a": 6.872, "b": 4.669, "c": 7.35, "beta": 105.21}, "sites": [["Li", "2e", 0, 0.4818, 0.25], ["Sr", "2f", 0.5, 0.8052, 0.25], ["Au", "2a", 0, 0, 0], ["S", "4g", 0.2665, 0.3105, 0.0301]], "relaxed_in": "r²SCAN", "starting_structure": "a calculated one from the Alexandria database"}, "ground_state": {"method": "r²SCAN", "program": "dft", "energy_above_hull_meV_per_atom": 37, "magnetic_order": "none"}, "run_times": {"this_property": ["r²SCAN single point with band energies, 2 runs (10 atoms, 36 k-points): 14 s (bands at 25 k-points) and 25 s (bands at 74 k-points) on 4 vCPUs (Intel Xeon).", "r²SCAN single point with band energies, 4 runs (10 atoms, 36 k-points): from 8 s (bands at 256 k-points) to 17 s (bands at 320 k-points) on 16 vCPUs (Intel Xeon), summing to 49 s.", "BoltzTraP2, band interpolation and Boltzmann transport (10 atoms, 4 bands, 607 irreducible k-points): 36 s on 4 vCPUs (AMD EPYC).", "Together these used 18 vCPU-minutes."]}}